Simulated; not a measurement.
{"formula": "CaMg3Zn4", "space_group": "Pmma", "property": "plasma frequency and Fermi velocity", "method": {"name": "r²SCAN", "program": "The DFT code and BoltzTraP2 26.3.1", "known_error": "In our tests on 28 metals, its plasma frequencies missed the measured ones by 13% in the median and were mostly too high, most of all in the magnets Fe and FeSn, at 1.7 and 2.6 times the measured."}, "notes": ["BoltzTraP2 interpolated the bands from 5586 irreducible k-points. The sums over the Fermi surface are at 300 K, without spin–orbit coupling. The plasma frequency is Drude's, unscreened. All electrons are taken to have one mean free path λ, which isn't calculated. Correlations that make electrons heavier are left out."], "structure": {"cell": {"a": 9.289, "b": 6.658, "c": 5.037}, "sites": [["Ca", "2a", 0, 0, 0], ["Mg", "2b", 0, 0.5, 0], ["Mg", "2e", 0.25, 0, 0.4684], ["Mg", "2f", 0.25, 0.5, 0.3521], ["Zn", "4h", 0, 0.2864, 0.5], ["Zn", "4k", 0.25, 0.2944, 0.8488]], "relaxed_in": "r²SCAN", "starting_structure": "a calculated one from the Alexandria database"}, "values": {"plasma_frequency_eV": 5.68, "rms_fermi_velocity_1e5_m_per_s": 7.82, "resistivity_times_mean_free_path_1e-16_ohm_m2": 12.6, "lowest_plasma_frequency_eV": 5.35, "highest_plasma_frequency_eV": 5.96, "resistivity_times_mean_free_path_along_best_axis_1e-16_ohm_m2": 12.0, "resistivity_times_mean_free_path_along_worst_axis_1e-16_ohm_m2": 13.6}, "ground_state": {"method": "r²SCAN", "program": "dft", "energy_above_hull_meV_per_atom": 89, "magnetic_order": "none"}, "notes_on_the_results": {"notes": ["The plasma frequency is 5.96 eV along a, 5.70 along b and 5.35 along c, with a root mean square of 5.68. On their own k-mesh, these sums have 0.39 states per eV and atom at the Fermi level.", "The resistivity times λ is 12.0 × 10⁻¹⁶ Ω m² along a, 12.4 along b and 13.6 along c, with a harmonic mean of 12.6."]}, "run_times": {"this_property": ["r²SCAN single point with band energies, 13 runs (16 atoms, 144 k-points): from 14 s (bands at 60 k-points) to 2.6 min (bands at 2,030 k-points) on 16 vCPUs, summing to 11 min.", "BoltzTraP2, band interpolation and Boltzmann transport, 5 runs (16 atoms): from 5 s (7 bands, 60 irreducible k-points) to 24 s (8 bands, 2,030 irreducible k-points) on 4 vCPUs (Intel Xeon), summing to 55 s.", "BoltzTraP2, band interpolation and Boltzmann transport (16 atoms, 8 bands, 5,586 irreducible k-points): 2.0 min on 32 vCPUs (AMD EPYC).", "Together these used 4.0 vCPU-hours."]}}